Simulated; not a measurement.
{"formula": "MoSi2", "space_group": "I4/mmm", "property": "relaxed structure and ground state", "method": {"name": "optB88-vdW", "program": "VASP 6.6.1", "in_general": "The crystal is relaxed with density functional theory in VASP, a plane-wave PAW code, using optB88-vdW, a nonlocal van der Waals functional, with spin. DFT starts from a learned potential's guess (PET-MAD or PET-OMat) where that lies near the starting structure, and from the starting structure too where the guess goes far. A few collinear magnetic orders are tried wherever a moment survives, and the relaxation keeps the starting symmetry unless such an order lowers it. All this is at 0 K, for perfectly ordered crystals, without zero-point energy, spin–orbit coupling or a Hubbard U. VASP gives the energies, forces and stresses, and our own optimiser moves the atoms and the cell, with the stress corrected for the finite cutoff."}, "structure": {"cell": {"a": 3.234, "c": 7.895}, "sites": [["Mo", "2a", 0, 0, 0], ["Si", "4e", 0, 0, 0.3358]], "relaxed_in": "optB88-vdW", "starting_structure": "a measured one from the Crystallography Open Database", "before_relaxation": {"space_group": "I4/mmm", "cell": {"a": 3.2, "c": 7.861}, "sites": [["Mo", "2a", 0, 0, 0], ["Si", "4e", 0, 0, 0.333]]}}, "values": {"volume_Å3_per_atom": 13.76, "density_g_per_cm3": 6.12, "formation_energy_eV_per_atom": -0.337, "band_gap_eV": 0.0, "magnetic_order": "none"}, "measured": ["Measured at an unlisted temperature: a = 3.200 Å and c = 7.861 Å (Zeitschrift für Physikalische Chemie (Leipzig) 128, 39, 1927; COD 1010282). Cells that old were often given in kX units, and so may be 0.2% too short. The relaxed volume is 2.6% larger. In the measured cell, the relaxed fractional coordinates put every atom within 0.03 Å of its measured place."], "notes_on_the_results": {"notes": ["Relaxed MoSi₂: space group I4/mmm, 3 atoms in the primitive cell, 13.76 Å³ per atom, 6.12 g/cm³", "Neighbours: Mo has 10 Si (8 at 2.63 and 2 at 2.65 Å) and 4 Mo at 3.23 Å. Si has 5 Si (1 at 2.59 and 4 at 2.66 Å) and 5 Mo (4 at 2.63 and 1 at 2.65 Å).", "Formation energy: −0.337 eV per atom, from bcc Mo (space group Im-3m) and Si (space group Fd-3m).", "Magnetism: no moments. No lower state came from starting with parallel spins.", "Band gap (optB88-vdW): none, so it is a metal. Its electrons could fill whole bands, but these overlap the next by at least 0.87 eV. The density of states at the Fermi level, averaged over about 0.1 eV, is 0.08 per eV per atom."]}, "run_times": {"this_calculation": ["VASP, optB88-vdW single point, 3 runs (3 atoms, light settings): from 14 s (128 k-points, spin-polarised) to 28 s (576 k-points, spin-polarised) on 16 vCPUs, summing to 59 s.", "The learned potential PET-OMat, finite-difference Hessian to precondition DFT's relaxation, 2 runs (3 atoms): 10 to 13 s each on 4 vCPUs (Intel Xeon).", "VASP, optB88-vdW relaxation, 2 runs (3 atoms, 3 steps): 43 s (512 k-points) and 80 s (3,087 k-points) on 16 vCPUs (AMD EPYC).", "VASP, optB88-vdW single point with band energies (3 atoms, 1,125 k-points, bands at 284 k-points): 42 s on 16 vCPUs (Intel Xeon).", "Together these used 61 vCPU-minutes."]}}